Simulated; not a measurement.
{"formula": "TiIrSn", "space_group": "F-43m", "property": "plasma frequency and Fermi velocity", "method": {"name": "r²SCAN", "program": "The DFT code and BoltzTraP2 26.3.1", "known_error": "In our tests on 28 metals, its plasma frequencies missed the measured ones by 13% in the median and were mostly too high, most of all in the magnets Fe and FeSn, at 1.7 and 2.6 times the measured."}, "notes": ["BoltzTraP2 interpolated the bands from 120 irreducible k-points. The sums over the Fermi surface are at 300 K, without spin–orbit coupling. The plasma frequency is Drude's, unscreened. All electrons are taken to have one mean free path λ, which isn't calculated. Correlations that make electrons heavier are left out.", "These are the figures of the magnetic order that is given, and can change much with that order.", "The remaining notes are on the crystal's structure and ground state.", "The crystal lies 59 meV per atom above another structure of this formula, one built by analogy with a form of TiRhSn, in space group Cm.", "r²SCAN can give a metal moments that are too large, or that the real one lacks, and can choose the wrong order."], "caution": "The crystal's structure or ground state is in some doubt; see the notes after the results.", "values": {"plasma_frequency_eV": 3.07, "rms_fermi_velocity_1e5_m_per_s": 2.86, "resistivity_times_mean_free_path_1e-16_ohm_m2": 17.2, "spin_polarisation_of_current_percent": -94}, "structure": {"cell": {"a": 6.172}, "sites": [["Ti", "4a", 0, 0, 0], ["Ir", "4c", 0.25, 0.25, 0.25], ["Sn", "4b", 0.5, 0.5, 0.5]], "relaxed_in": "r²SCAN", "starting_structure": "a calculated one from the Materials Project"}, "ground_state": {"method": "r²SCAN", "program": "dft", "energy_above_hull_meV_per_atom": 59, "magnetic_order": "ferromagnetic"}, "notes_on_the_results": {"notes": ["The mean plasma frequency is 0.51 eV for the majority spin and 3.02 eV for the minority spin, which add in squares. In these sums the two spins have 0.10 and 0.76 states per eV and atom, with root-mean-square velocities of 1.42 and 3.00 × 10⁵ m/s. With one relaxation time, the current's spin polarisation is 94%, in favour of the minority spin.", "The remaining notes are on the crystal's structure and ground state.", "Spin–orbit coupling takes the ground state's density of states at the Fermi level from 0.86 to 1.04 per eV per atom. So large a change may come from a sharp peak, and is then unreliable."]}, "run_times": {"this_property": ["r²SCAN single point with band energies, 3 runs (3 atoms, 16×16×16 k-mesh, spin-polarised): from 20 s (bands at 56 k-points) to 29 s (bands at 320 k-points) on 4 vCPUs (AMD EPYC), summing to 70 s.", "BoltzTraP2, band interpolation and Boltzmann transport, 2 runs (3 atoms, 6 bands): 7 s (120 irreducible k-points) and 10 s (56 irreducible k-points) on 4 vCPUs (Intel Xeon).", "Together these used 5.8 vCPU-minutes."]}}